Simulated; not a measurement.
{"formula": "NaY(PO4)F", "space_group": "C2/m", "property": "Seebeck coefficient against doping and temperature", "of": {"carriers": "holes"}, "method": {"name": "Boltzmann equation at a constant relaxation time, on HSE06's bands with spin–orbit coupling, as our own script fitted them to its levels and r²SCAN's", "program": "The DFT code and BoltzTraP2 26.3.1", "known_error": "In our only tests with gaps over 1 eV in r²SCAN, on three oxides and TiCoSb, whose gaps reach 2.2 eV, it fell short of all 14 measured coefficients, typically by a third."}, "notes": ["BoltzTraP2 interpolated the bands from 142 k-points that symmetry leaves distinct, and misses further points near the edges by about 2 meV.", "Each mass is that of one parabolic band with as many holes and the same conductivity or Seebeck coefficient.", "The values without an axis are for grains of all orientations side by side. In so low a symmetry the axes are the conductivity's principal ones, which are found anew at each doping and temperature.", "While one sign of carrier conducts, the coefficient depends on how the relaxation time changes with energy, and not on its length. The second set of values has scattering in proportion to the density of states, which in doped crystals missed measurements by more, nearly always falling short, and sometimes had the wrong sign.", "Doping only moves the Fermi level in the static crystal's bands, which is crude at 10²¹ per cm³. Phonon drag and polarons are left out, and whether the crystal can be so doped or so heated isn't calculated.", "The remaining notes are on the crystal's structure and ground state.", "The gap in r²SCAN is typically 20 to 30% too narrow, by our tests."], "caution": "Some of these results are doubtful; see the notes after them.", "values": {"net_doping_per_cm3": [1e+18, 1e+19, 1e+20, 1e+21], "seebeck_coefficient_microvolt_per_K": {"300 K": [814, 616, 418, 222], "600 K": [869, 670, 472, 274], "900 K": [900, 702, 504, 305]}, "seebeck_coefficient_with_scattering_by_density_of_states_microvolt_per_K": {"300 K": [775, 577, 379, 188], "600 K": [870, 672, 474, 279], "900 K": [917, 720, 521, 325]}, "seebeck_coefficient_by_axis_microvolt_per_K": {"best conducting": {"300 K": [788, 589, 391, 193], "600 K": [838, 639, 441, 241], "900 K": [903, 705, 506, 306]}, "second": {"300 K": [858, 660, 461, 263], "600 K": [888, 690, 491, 291], "900 K": [869, 670, 472, 273]}, "third": {"300 K": [825, 627, 429, 233], "600 K": [901, 703, 504, 308], "900 K": [946, 747, 549, 352]}}, "conductivity_over_relaxation_time_1e18_per_ohm_m_s": {"300 K": [0.0034, 0.034, 0.34, 3.2], "600 K": [0.0023, 0.023, 0.23, 2.2], "900 K": [0.0019, 0.019, 0.19, 1.8]}, "conductivity_over_relaxation_time_by_axis_1e18_per_ohm_m_s": {"best conducting": {"300 K": [0.0055, 0.055, 0.55, 4.9], "600 K": [0.003, 0.03, 0.3, 2.8], "900 K": [0.0022, 0.022, 0.22, 2.2]}, "second": {"300 K": [0.003, 0.03, 0.3, 3.0], "600 K": [0.0026, 0.026, 0.26, 2.6], "900 K": [0.0021, 0.021, 0.21, 2.0]}, "third": {"300 K": [0.0017, 0.017, 0.17, 1.6], "600 K": [0.0013, 0.013, 0.13, 1.3], "900 K": [0.0013, 0.013, 0.13, 1.3]}}, "fermi_level_below_the_valence_band_top_eV": {"300 K": [-0.19, -0.13, -0.07, -0.01], "600 K": [-0.43, -0.32, -0.2, -0.07], "900 K": [-0.69, -0.51, -0.33, -0.15]}, "conductivity_mass_in_electron_masses": {"300 K": [8.3, 8.3, 8.4, 8.9], "600 K": [12, 12, 12, 13], "900 K": [15, 15, 15, 16]}, "seebeck_mass_in_electron_masses": {"300 K": [12, 12, 12, 12], "600 K": [9.1, 9.1, 9.1, 8.9], "900 K": [7.8, 7.8, 7.8, 7.6]}, "highest_power_factor_over_relaxation_time_1e10_W_per_m_K2_s": {"300 K": 16, "600 K": 17, "900 K": 17}, "doping_at_that_power_factor_per_cm3": {"300 K": 1e+21, "600 K": 1e+21, "900 K": 1e+21}, "seebeck_coefficient_at_that_power_factor_microvolt_per_K": {"300 K": 222, "600 K": 274, "900 K": 305}, "gap_of_these_bands_eV": 7.53}, "structure": {"cell": {"a": 8.916, "b": 6.936, "c": 6.472, "beta": 105.99}, "sites": [["Na", "4g", 0, 0.205, 0], ["Y", "4i", 0.2172, 0, 0.6175], ["P", "4i", 0.346, 0, 0.2233], ["O", "4i", 0.2411, 0, 0.992], ["O", "4i", 0.4821, 0, 0.7744], ["O", "8j", 0.1938, 0.3243, 0.6544], ["F", "4i", 0.0192, 0, 0.3096]], "relaxed_in": "r²SCAN", "starting_structure": "a calculated one from the Materials Project"}, "ground_state": {"method": "r²SCAN", "program": "dft", "energy_above_hull_meV_per_atom": 2, "magnetic_order": "none"}, "notes_on_the_results": {"notes": ["The holes are so heavy that they may hop rather than move in bands, which the calculation assumes.", "The bands are r²SCAN's, corrected by a fit to HSE06's own levels at 42 k-points. Near the edges the fit misses a point that is left out of it by about 4 meV, on average.", "The bands have a gap of 7.53 eV, against a gap of 6.44 eV in r²SCAN with spin–orbit coupling.", "Within 0.3 eV of their top, the valence bands have maxima at the zone-boundary point k = (0, 0, 0.5) (one valley), at a point near k = (0.31, 0, 0.3) (2 valleys, 0.03 eV lower), at the zone-boundary point k = (0, 0, 0.5) (one valley, 0.12 eV lower), at the zone-boundary point k = (0, 0, 0.5) (one valley, 0.16 eV lower) and further off at other points. Here k is in the reciprocal axes of the conventional cell. Valleys with a barrier of under 15 meV between them count as one.", "The highest power factor is sought among the dopings of 10¹⁷ to 10²¹ per cm³ that give the coefficient the carriers' own sign, and leave the Fermi level within 0.5 eV of the gap. At 300, 600 and 900 K it is still rising at one of those limits."]}, "run_times": {"this_property": ["r²SCAN+SOC single point with band energies, 5 runs (16 atoms, 48 k-points): from 10 s (bands at 5 k-points) to 33 s (bands at 97 k-points) on 16 vCPUs (Intel Xeon), summing to 96 s.", "Gaussian-process model of a hybrid's correction to the bands, 3 runs: 2 s each on 4 vCPUs (AMD EPYC), summing to 6 s.", "HSE06+SOC single point with band energies, 2 runs (16 atoms, 18 k-points, light settings): 85 s (bands at 15 k-points) and 2.6 min (bands at 19 k-points) on 16 vCPUs (Intel Xeon).", "BoltzTraP2, band interpolation and Boltzmann transport (16 atoms, 10 bands, 142 irreducible k-points): 8 s on 4 vCPUs (AMD EPYC).", "BoltzTraP2, band interpolation and search for valleys (16 atoms, 10 bands, 142 irreducible k-points): 5 s on 4 vCPUs (AMD EPYC).", "Together these used 91 vCPU-minutes."]}}